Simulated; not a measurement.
{"formula": "CsKEu2I6", "space_group": "Amm2", "property": "band gap", "method": {"name": "HSE06, without phonons or spin–orbit coupling, but for the values that name the coupling", "program": "our DFT code", "known_error": "In our tests on three rock-salt chalcogenides of divalent europium, HSE06's gap was 1 to 1.5 eV narrower than the measured one, and we have no test on its other compounds."}, "notes": ["With divalent europium this gap depends on the code: VASP's is usually about 0.3 eV narrower than our DFT code's.", "That is with the moments along c, and is only an estimate, since a magnet's band edges may be other states in the two methods.", "The remaining notes are on the crystal's structure and ground state.", "r²SCAN can make the volume of a compound of divalent Eu 5% too small.", "r²SCAN puts europium's filled 4f states too high, so the real gap may be much wider than r²SCAN's.", "r²SCAN+rVV10 can choose the wrong magnetic order, or give one to a crystal that really has none."], "caution": "The crystal's structure or ground state is in some doubt; see the notes after the results.", "structure": {"cell": {"a": 6.379, "b": 12.17, "c": 12.205}, "sites": [["Cs", "2a", 0, 0, 0], ["K", "2a", 0, 0, 0.4458], ["Eu", "4e", 0.5, 0.2478, 0.7468], ["I", "2b", 0.5, 0, 0.1777], ["I", "2b", 0.5, 0, 0.8257], ["I", "4d", 0, 0.238, 0.2546], ["I", "4e", 0.5, 0.1701, 0.4971]], "relaxed_in": "r²SCAN+rVV10", "starting_structure": "a calculated one, made by putting other elements into a structure from the Materials Project or the Crystallography Open Database and relaxing it with the learned potential PET-OMat"}, "values": {"band_gap_eV": 3.31, "gap_type": "direct", "valence_top_at": "Γ", "conduction_bottom_at": "Γ", "least_direct_gap_eV": 3.31, "band_gap_with_spin_orbit_eV": 3.03}, "ground_state": {"method": "r²SCAN+rVV10", "program": "our DFT code", "energy_above_hull_meV_per_atom": 53, "band_gap_eV": 1.25, "band_gap_with_spin_orbit_eV": 0.97, "magnetic_order": "ferromagnetic", "kind_of_order_is_decided_in_this_method": false}, "notes_on_the_results": {"notes": ["Both edges belong to the majority spin.", "The gap with spin–orbit coupling is HSE06's, less the 0.28 eV that the coupling takes from the gap in r²SCAN+rVV10 on this structure.", "The remaining notes are on the crystal's structure and ground state.", "The magnetic order is undecided, since the lowest states are too close to rank with confidence.", "The gap depends on the order: in r²SCAN+rVV10 and on the same k-points, another state, with opposed spins and no net moment, has a gap that is 0.20 eV wider."]}, "run_times": {"this_property": ["Our DFT code, HSE06 single point (10 atoms, 16 k-points, spin-polarised): 22 s on 16 vCPUs (AMD EPYC)."]}}